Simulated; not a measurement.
{"formula": "ScPSe3S", "space_group": "P-1", "property": "relaxed structure and formation energy", "method": {"name": "r²SCAN+rVV10", "program": "dft", "known_error": "On layered crystals in our tests, it missed measured formation enthalpies by 0.08 eV per atom and volumes by 1.9% on average. Its competing phases and elements may have used one too. Put on one zero, their energies agreed within 0.13 meV per atom in nine of ten, but about one magnetic run in fifty ended in another state."}, "notes": ["A learned potential took the relaxation's first steps, and DFT finished it. No distortion of lower symmetry was looked for, except any that an order of spins or orbitals brings, so the crystal may be unstable against one.", "The hull is built from a list of measured and predicted phases of these elements, in the same method. Most of those were relaxed by a learned potential and then loosely by DFT, which in a few left the potential's cell as it was.", "In our tests the cohesive energies of 22 transition metals missed by 0.4 eV per atom on average, and a compound carries its elements' errors in proportion.", "A label such as Se1 counts that element's sites, in the structure's order.", "The formation energy is relative to hcp Sc (ferromagnetic in r²SCAN+rVV10, unlike the real metal; the moments lower that metal by about 40 meV per Sc atom), black P (measured enthalpies usually start from red P or else from white P, which lies higher), trigonal Se and orthorhombic S₈.", "The gap in r²SCAN+rVV10 is typically 20 to 30% too narrow, by our tests."], "structure": {"cell": {"a": 6.499, "b": 6.728, "c": 6.955, "alpha": 84.63, "beta": 89.45, "gamma": 78.54}, "sites": [["Sc", "2i", 0.2114, 0.1869, 0.0653], ["P", "2i", 0.3133, 0.7764, 0.8094], ["Se", "2i", 0.0642, 0.0531, 0.7401], ["Se", "2i", 0.119, 0.5439, 0.787], ["Se", "2i", 0.4127, 0.2636, 0.374], ["S", "2i", 0.4138, 0.7886, 0.0874]], "relaxed_in": "r²SCAN+rVV10", "before_relaxation": {"source": "a calculated one from the Open Quantum Materials Database", "space_group": "P-1", "cell": {"a": 6.536, "b": 6.796, "c": 7.399, "alpha": 86.72, "beta": 88.66, "gamma": 78.95}, "sites": [["Sc", "2i", 0.2096, 0.1893, 0.059], ["P", "2i", 0.317, 0.7692, 0.819], ["Se", "2i", 0.0667, 0.0381, 0.7513], ["Se", "2i", 0.1226, 0.5335, 0.7989], ["Se", "2i", 0.4044, 0.2692, 0.3549], ["S", "2i", 0.4095, 0.7947, 0.0812]]}}, "values": {"formation_energy_eV_per_atom": -0.918, "energy_above_hull_meV_per_atom": 5, "cohesive_energy_eV_per_atom": 4.07, "band_gap_eV": 1.42, "gap_is_direct": false, "least_direct_gap_eV": 1.5, "density_g_per_cm3": 3.86, "volume_Å3_per_atom": 24.73, "magnetic_order": "none", "dimensions_of_bonding": 2, "is_polar": false, "nearest_neighbours_Å": {"P–S": 2.06, "P–Se": 2.17, "Sc–Se": 2.67}, "neighbours": {"Sc": "5 Se at 2.67 to 2.91 Å and 2 S at 2.68 and 2.73 Å", "P": "1 S at 2.06 Å and 3 Se (1 at 2.17, 1 at 2.21 and 1 at 2.23 Å)", "Se1": "1 P at 2.23 Å and 2 Sc at 2.76 and 2.89 Å", "Se2": "1 P at 2.21 Å and 2 Sc at 2.78 and 2.91 Å", "Se3": "1 P at 2.17 Å and 1 Sc at 2.67 Å (P–Se–Sc 85°)", "S": "1 P at 2.06 Å and 2 Sc at 2.68 and 2.73 Å"}, "lowest_mixture_of_other_formulas": [{"formula": "ScPSe4", "space_group": "P-1", "share_of_atoms": 0.333, "formation_energy_eV_per_atom": -0.862, "structure_is_by_analogy": true}, {"formula": "Sc2S3", "space_group": "Fddd", "share_of_atoms": 0.278, "formation_energy_eV_per_atom": -2.215, "structure_is_from": "the Materials Project"}, {"formula": "P2Se7", "space_group": "P-1", "share_of_atoms": 0.25, "formation_energy_eV_per_atom": -0.041, "structure_is_by_analogy": true}, {"formula": "P2Se3", "space_group": "P2_1/c", "share_of_atoms": 0.139, "formation_energy_eV_per_atom": -0.069, "structure_is_by_analogy": true}], "energy_above_that_mixture_meV_per_atom": 5}, "notes_on_the_results": {"notes": ["Through its 5 Se and 2 S, Sc shares edges with 3 Sc and 3 P, and a corner with 1 P. Through its 3 Se and 1 S, P shares edges with 3 Sc, and a corner with 1 Sc.", "The strongest bonds, judged by their lengths, form layers, and the shortest contact between those is Se–Se at 3.62 Å.", "Another structure of this formula, one from OQMD in space group P-1 too, lies 3 meV per atom below the crystal, which counts as a tie, and its volume is about 2% smaller.", "No moments survive from a start with parallel spins.", "The band gap is indirect, from a point near k = (−0.33, 0.03, 0.14) to Γ. The least direct gap lies at Γ. Here k is in the reciprocal axes of the conventional cell."]}, "run_times": {"relaxation_and_ground_state": ["The learned potential PET-MAD, first guess at the structure, which DFT may not use (12 atoms): 21 s on 4 vCPUs (AMD EPYC).", "r²SCAN+rVV10 single point (12 atoms, 36 k-points, spin-polarised): 11 s on 16 vCPUs (AMD EPYC).", "r²SCAN+rVV10 relaxation, 3 runs (12 atoms): from 15 s (36 k-points, 9 steps) to 17 s (36 k-points, 5 steps) on 16 vCPUs (AMD EPYC), summing to 48 s.", "r²SCAN+rVV10 single point with band energies, 2 runs (12 atoms, 36 k-points): 9 s (bands at 22 k-points) and 13 s (bands at 101 k-points) on 16 vCPUs (AMD EPYC).", "Together these used 23 vCPU-minutes."]}}